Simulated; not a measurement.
{"property": "capture of carriers at a defect's level", "host": "α-Al₂O₃", "formula": "Al2O3", "space_group": "R-3c", "defect": "Si on a site of Al next to Zr on a site of Al", "symbol": "Si_Al–Zr_Al", "level": "(-2/-3)", "method": "Every value is calculated by DFT, and not measured, in our plane-wave PAW DFT code. Each is under its method's name: the screened hybrid HSE06; DD-r²SCAN, which is r²SCAN with a share of 1/ε∞ = 0.322 of unscreened exact exchange; the middle-range hybrid HISS; or plain r²SCAN, whose gap is too narrow. The cell has 190 sites, on r²SCAN's lattice, with one mean-value k-point and smooth cutoffs centred on 510 eV (HSE06 and HISS) and 540 eV (DD-r²SCAN and r²SCAN). Each charge's start came from a search of many sites, shapes and spins in r²SCAN and HSE06, on an earlier build. HSE06 relaxed those starts. To find two states that a downhill path joins, one charge's structure is then given the other charge and relaxed. Each method relaxed both states at those spins, and followed each along the line through the minima, with closed shells kept unpolarised. Lower electronic states were searched for at both minima's structures, and not at the other points. The points take a looser SCF tolerance than the default, which moved a test's energy by under 0.2 meV. Where the carrier leaves its orbital on the defect, the difference of the two curves is extended as a straight line. Levels have Kumagai and Oba's correction (Phys. Rev. B 89, 195205), and count from that method's own band edges. The ions beyond the cell are added, as a second vibration that a point charge displaces, to the relaxation energies, Huang–Rhys factors, light, barriers and cross-sections. Cross-sections follow Alkauskas, Yan and Van de Walle (Phys. Rev. B 90, 075202), on each method's anharmonic curves. All take HSE06's electron–phonon coupling with the bands within 26 meV of the edge, uncorrected for the cell's charge, and a point charge's Sommerfeld factor at HSE06's harmonic mean mass. That analysis is by our own code. There is no spin–orbit coupling, dispersion term, vibrational entropy or narrowing of the gap by vibrations.", "lab_check": {"result": "This kind missed most of the marks that were set before it was compared with measurements. Only its levels passed. The figures are HSE06's, mostly for Si, Ge and GaN, and no gate oxide or silicon nitride was checked.", "levels": "Passed in HSE06 and DD-r²SCAN, and missed in the other two. 55 of 57 were found, and missed by 0.13 eV on average (10% of the gap), and by up to 0.67. DD-r²SCAN's missed by 0.13, HISS's by 0.18 and r²SCAN's by 0.28. Differences within a host missed by 0.14 eV, which is 90% of their mean size, though those over 0.2 eV had the right sign in 93% of pairs. The only three in oxides (Ga₂O₃ and ZnO) were all about 0.4 eV too shallow (34 to 71% of their depth). HSE06's gaps of GaN and AlN are 8% too narrow, and the other hybrids' 5 to 16% too wide. Oxides' gaps may be further off.", "relaxation_energies": "Missed. 20 were too large by 0.17 eV on average (53% of the measured mean), as an offset and not a factor, and the other hybrids' were larger still. In GaN about 0.07 eV of that comes from how the measured ones are defined. Changes within a host were good to 28%, and those over 0.1 eV had the right sign in 96% of pairs. Ten phonon energies were 37% too low, largely as they leave out the ions beyond the cell.", "light": "Missed. All 16 energies were too low, by 0.45 eV on average (17%; DD-r²SCAN's missed by 12% and HISS's by 11%) and by up to 1.3 in ZnO, though changes over 0.2 eV within a host all had the right sign. Ten widths in GaN were within 11% on average, but their order was unreliable.", "cross_sections": "Missed badly. 30 of 44 got a value. The 16 that release under three times their relaxation energy were off by a median factor of 10, and by up to 10⁵. The other 14 were off by a median factor of about 6,000, and by up to 10¹⁰ or more, nearly all too low, as were all 7 at attractive centres.", "barriers": "Missed. The cross-sections' own had a value for only 11, which missed by 0.02 eV on average, or as much as their size. Of the 16 classical barriers on the curves, 8 were under 0.1 eV, and the rest were 0.12 to 2.3 eV. So a high barrier or a small cross-section here doesn't show that the real capture is slow."}, "known_error": "A random sample, of 69 levels of 25 defects, was repeated in HSE06 in a cell about twice as large, at one k-point. In gaps over 2 eV the levels moved by 0.3% of the gap on average, the relaxation energies by 1.5% of their mean and the barriers by 5% of theirs. In narrower gaps those were 1.3%, 7% and 27%, the last mostly in a few cases. Cross-sections typically moved under twofold, but at worst by over 10⁵ (in Ge). By the later, fuller set of those repeats, about one in nine distances between the minima, and one in seven Huang–Rhys factors, moved by 10% or more. Searching 26 crossings in all coordinates changed their barriers by about 20% of their mean, and lowered 5 by over 0.1 eV. In a small cell, VASP's HSE06 repeated 172 sums of the two relaxation energies to 0.3% of their mean in the wider gaps, and to 0.5% in the narrower. In one more it ended in another electronic state, and was 55% higher. A barrier that rests on an extended curve is rough. Searching 61 defects again, with three times the random moves, found a lower state at 7 of their 183 stable charges (4%).", "definitions": "Q is the mass-weighted distance along the straight line from the higher charge's minimum (x = 0) to the lower's (x = 1). A charge's relaxation energy is its energy at the other's structure above its own minimum. Its phonon energy is from the cell's curvature along Q about that minimum, and its Huang–Rhys factor counts the phonons in its relaxation. A barrier on the curves is the least classical energy at which the two states meet, with the carrier at its band's edge. Tunnelling or a crossing off the line can make a real activation energy far lower, and a repulsive centre's field adds to it. Marcus's is (released − λ)²/4λ, for the mean relaxation energy λ, where the two are within twofold. A capture is inverted if it releases more than the final charge's relaxation energy. Light's energies are vertical ones, between the level and that band's edge. They're given where they lie in the gap and both charges keep the carrier on the defect, and don't show that it glows. A width is at half height, for a Gaussian. It takes one vibration along the line for all those in the cell, and so is narrower than they would give wherever soft and stiff ones both take part. A cross-section is for direct capture by many phonons alone, into one final structure, and is the coefficient over √(3kT/m), with the density-of-states mass. It leaves out capture through excited or hydrogen-like states, other vibrations, Auger capture and light, so a real one can be far larger. The carrier is taken to be in its band, though many oxides trap holes by themselves. A host's atom between the sites, with an empty site beside it, has sometimes just swung aside by about 1 Å, with its bonds whole. A small v is a vacancy.", "notes_with_values_in_HSE06_unless_they_name_another_method": ["Some of these results are doubtful; see the notes after them."], "band_gap_eV": {"HSE06": 8.11, "DD-r²SCAN": 10.15, "HISS": 9.45, "r²SCAN": 7.15}, "level_above_valence_band_eV": {"HSE06": 7.2, "DD-r²SCAN": 8.23, "HISS": 7.88, "r²SCAN": 6.37}, "distance_between_the_minima_u½Å": {"HSE06": 1.73, "DD-r²SCAN": 1.8, "HISS": 1.79, "r²SCAN": 1.72}, "longest_move_of_an_atom_Å": {"HSE06": 0.14, "DD-r²SCAN": 0.15, "HISS": 0.15, "r²SCAN": 0.14}, "part_of_each_relaxation_energy_from_ions_beyond_the_cell_eV": 0.39, "states": [{"charge": -2, "net_spin_μB": 0, "structure_in_HSE06": "One Si lies between the sites, with 3 O at 1.71 to 1.92 Å. One Zr lies on a 6-fold site of Al, with 6 O at 1.93 to 2.19 Å. A 6-fold site of Al is empty, 1.28 Å from the Si and 2.51 Å from the Zr. Those two atoms are 2.65 Å apart. Of the host's other atoms, these have drawn apart: O–Al from 1.97 to 2.81 Å.", "relaxation_energy_eV": {"HSE06": 1.28, "DD-r²SCAN": 1.34, "HISS": 1.35, "r²SCAN": 1.25}, "phonon_energy_meV": {"HSE06": 49, "DD-r²SCAN": 49, "HISS": 50, "r²SCAN": 49}, "Huang_Rhys_factor": {"HSE06": 22.0, "DD-r²SCAN": 23.0, "HISS": 23.0, "r²SCAN": 21.0}}, {"charge": -3, "net_spin_μB": 1, "structure_in_HSE06": "One Si lies between the sites, with 3 O at 1.73 to 2.02 Å. One Zr lies 0.36 Å from a 6-fold site of Al, with 6 O at 1.98 to 2.27 Å and 1 Si at 2.48 Å. A 6-fold site of Al is empty, 1.23 Å from the Si and 2.45 Å from the Zr. Those two atoms are 2.48 Å apart. Of the host's other atoms, these have drawn apart: O–Al from 1.97 to 2.82 Å.", "relaxation_energy_eV": {"HSE06": 1.3, "DD-r²SCAN": 1.36, "HISS": 1.35, "r²SCAN": 1.28}, "phonon_energy_meV": {"HSE06": 52, "DD-r²SCAN": 52, "HISS": 52, "r²SCAN": 52}, "Huang_Rhys_factor": {"HSE06": 21.0, "DD-r²SCAN": 22.0, "HISS": 22.0, "r²SCAN": 21.0}}], "electron_capture": {"reaction": "Si_Al–Zr_Al(-2) + e⁻ → Si_Al–Zr_Al(-3)", "centre": "repulsive", "energy_released_eV": {"HSE06": 0.91, "DD-r²SCAN": 1.92, "HISS": 1.56, "r²SCAN": 0.78}, "barrier_on_the_curves_eV": {"HSE06": 0.03, "DD-r²SCAN": 0.06, "HISS": 0.01, "r²SCAN": 0.05}, "Marcus's_barrier_eV": {"HSE06": 0.03, "DD-r²SCAN": 0.06, "HISS": 0.01, "r²SCAN": 0.05}, "emitted_light_eV": {"DD-r²SCAN": 0.57, "HISS": 0.21}, "absorbed_light_that_frees_the_carrier_eV": {"HSE06": 2.19, "DD-r²SCAN": 3.26, "HISS": 2.91, "r²SCAN": 2.03}, "doubts_on_the_cross_section": "With the coupling at Si_Al–Zr_Al(-2) instead, HSE06 gives 3.1e-23 cm².", "direct_multiphonon_cross_section_at_300_K_cm²": {"HSE06": 9.5e-20, "DD-r²SCAN": 7.5e-20, "HISS": 2.3e-19, "r²SCAN": 5e-20}, "its_range_among_the_hybrids_in_decades": 0.5, "in_HSE06": {"coupling_eV_per_u½Å": 0.019, "coupling_taken_at": "Si_Al–Zr_Al(-3)", "Sommerfeld_factor_at_300_K": 0.00023, "coefficient_at_300_K_cm³_per_s": 1.8e-12, "cross_section_cm²": {"150 K": 7.4e-21, "450 K": 3e-19}, "its_activation_energy_near_300_K_eV": 0.08}}, "hole_capture": {"reaction": "Si_Al–Zr_Al(-3) + h⁺ → Si_Al–Zr_Al(-2)", "centre": "attractive", "energy_released_eV": {"HSE06": 7.2, "DD-r²SCAN": 8.23, "HISS": 7.88, "r²SCAN": 6.37}, "barrier_rests_on_an_extended_curve_in": "HSE06, DD-r²SCAN and HISS", "barrier_on_the_curves_eV": {"HSE06": "over 2.5", "DD-r²SCAN": "over 2.5", "HISS": "over 2.5", "r²SCAN": "over 2.5"}, "Marcus's_barrier_eV": {"HSE06": "over 2.5", "DD-r²SCAN": "over 2.5", "HISS": "over 2.5", "r²SCAN": "over 2.5"}, "emitted_light_eV": {"HSE06": 5.92, "DD-r²SCAN": 6.89, "HISS": 6.54, "r²SCAN": 5.12}, "its_width_at_0_K_eV": {"HSE06": 0.69, "DD-r²SCAN": 0.7, "HISS": 0.7, "r²SCAN": 0.68}, "absorbed_light_that_frees_the_carrier_eV": {"DD-r²SCAN": 9.58, "HISS": 9.23}, "doubts_on_the_cross_section": "In HSE06 the capture releases over three times its relaxation energy, where one vibration gives far too little, and other routes usually take over. An attractive centre often captures much faster through its hydrogen-like states.", "direct_multiphonon_cross_section_at_300_K_cm²": {"HSE06": "under 1e-24", "DD-r²SCAN": "under 1e-24", "HISS": "under 1e-24", "r²SCAN": "under 1e-24"}, "in_HSE06": {"coupling_eV_per_u½Å": 0.087, "coupling_taken_at": "Si_Al–Zr_Al(-2)", "Sommerfeld_factor_at_300_K": 46.0}}, "agreement_between_methods": {"the_level_lies": {"in the gap's upper half": "HSE06, DD-r²SCAN, HISS and r²SCAN"}, "the_lower_barrier_on_the_curves_is": {"the electron's": "HSE06, DD-r²SCAN, HISS and r²SCAN"}, "the_electron's_capture_is": {"not inverted": "HSE06 and r²SCAN", "inverted": "DD-r²SCAN and HISS"}, "the_hole's_capture_is": {"inverted": "HSE06, DD-r²SCAN, HISS and r²SCAN"}, "range_of_λ_among_the_hybrids_as_percent_of_its_mean": 5}, "atoms_in_HSE06": {"orbital_that_takes_the_carrier": "By Löwdin's projections at x = 0.5 and one k-point, which can make like atoms differ, it has 48% on Zr1 (mostly d), 14% on Si1 (mostly p), 9% on Al2 (mostly p), 6% on O4 (mostly p) and 5% on O1 (mostly p), and 0% on the half of the atoms that is furthest from the defect.", "bonds_and_near_distances_that_change_most_Å_from_-2_to_-3": ["Si1–Zr1 2.65 → 2.48", "O3–Si1 1.858 → 2.018", "O2–Si1 1.920 → 2.023", "Al1–O11 2.187 → 2.275", "O9–Zr1 2.191 → 2.272", "O3–Al3 1.929 → 1.854", "O8–Al2 2.102 → 2.172"], "columns": "atom | place at x = 0, in Å from the defect's middle | move to x = 1, in Å | moments at x = 0 and 1, in μB | Bader charges likewise", "nearest_atoms": ["Si1 | -0.07 -0.57 0.94 | -0.02 0.05 -0.07 | 0.00 0.18 | 0.94 0.49", "Zr1 | 0.05 1.52 -0.67 | -0.02 -0.05 0.08 | 0.00 0.34 | 2.21 2.01", "O1 | -1.38 0.25 0.20 | -0.11 0.03 0.02 | 0.00 0.08 | -1.65 -1.65", "O2 | -0.90 -2.27 0.61 | -0.06 -0.05 -0.01 | 0.00 0.01 | -1.71 -1.71", "O3 | 1.70 -1.07 0.65 | 0.14 -0.03 0.02 | 0.00 0.05 | -1.73 -1.72", "O4 | 0.89 0.20 -1.79 | 0.01 0.05 -0.09 | 0.00 0.06 | -1.55 -1.60", "O5 | -1.79 1.93 -1.65 | -0.01 0.01 0.00 | 0.00 0.00 | -1.65 -1.67", "O6 | 0.79 -2.33 -1.74 | 0.01 0.01 0.00 | 0.00 0.00 | -1.70 -1.71", "O7 | -0.76 3.05 0.67 | -0.03 0.06 0.00 | 0.00 0.04 | -1.67 -1.68", "O8 | 1.71 1.96 0.69 | 0.04 -0.02 -0.03 | 0.00 0.03 | -1.67 -1.67", "O9 | 1.03 3.25 -1.60 | 0.01 -0.01 -0.01 | 0.00 0.00 | -1.67 -1.68", "O10 | -1.55 -1.04 -1.85 | 0.01 0.01 0.01 | 0.00 0.00 | -1.70 -1.71", "Al1 | -0.03 -0.88 3.35 | -0.01 0.00 -0.09 | 0.00 0.00 | 2.53 2.52", "Al2 | 0.09 1.80 2.03 | -0.03 0.00 0.00 | 0.00 0.11 | 2.51 2.45", "Al3 | 2.43 -2.33 1.90 | 0.02 0.00 0.00 | 0.00 0.00 | 2.58 2.58", "O11 | 1.50 -0.96 4.91 | 0.01 0.00 0.01 | 0.00 0.00 | -1.72 -1.72"]}, "curves_in_HSE06": {"columns": "x | Q in u½Å | the cell's energy in eV above its own minimum, of Si_Al–Zr_Al(-2) | of Si_Al–Zr_Al(-3). Brackets mark a point that the curve leaves out, as one charge's electrons are changing their state there or before it, and a dash one that wasn't obtained.", "points": ["-1.72 | -2.98 | 2.608 | –", "-1.27 | -2.19 | 1.403 | –", "-0.83 | -1.43 | 0.600 | (2.649)", "-0.40 | -0.69 | 0.139 | 1.686", "0.00 | 0.00 | 0.000 | 0.900", "0.25 | 0.43 | 0.055 | 0.519", "0.50 | 0.86 | 0.220 | 0.235", "0.75 | 1.29 | 0.497 | 0.060", "1.00 | 1.73 | 0.887 | 0.000", "1.38 | 2.39 | 1.706 | 0.147", "1.77 | 3.06 | 2.809 | 0.606", "2.17 | 3.74 | 4.202 | 1.400", "2.59 | 4.47 | (5.969) | 2.587"]}, "host_crystal": {"primitive_cell_Å": ["-4.7596 0.0000 0.0000", "2.3798 -4.1219 0.0000", "-2.3798 1.3740 4.3321"], "supercell_matrix": [[-2, -3, -1], [0, 2, -1], [3, 0, -1]], "nearest_image_Å": 12.7, "means_over_directions_in_r²SCAN": {"optical_permittivity": 3.1, "static_permittivity": 10.1, "mean_longitudinal_optical_phonon_meV": 108}, "masses_of_one_band_and_valley_in_HSE06": {"electron": {"density_of_states": 0.38, "harmonic_mean": 0.38}, "hole": {"density_of_states": 2.1, "harmonic_mean": 0.9}}}, "notes_on_the_results": {"notes_with_values_in_HSE06_unless_they_name_another_method": ["This Si_Al–Zr_Al(-2) lies 0.42 eV above the lowest that was found at that charge, and so is metastable. The level between the two charges' lowest states is at 7.63 eV from the valence band's edge.", "In Si_Al–Zr_Al(-2), Si has left its site.", "At the other charge's structure Si_Al–Zr_Al(-2) has a lower electronic state than the one whose values are given: by 0.09 eV in DD-r²SCAN (net spin 0 μB).", "In Si_Al–Zr_Al(-3), Si has left its site."]}, "run_times": ["HSE06 relaxation and search for lower electronic states in our DFT code, 4 runs (190 atoms): 19 to 44 s each on one H100.", "HSE06 in our DFT code: both charges' relaxations, the points of both curves, and the searches for lower electronic states (190 atoms): 196 s on one H100.", "HSE06 relaxation of the perfect supercell, and band edges in the primitive cell, in our DFT code (190 atoms): 22 s on one H200.", "HSE06 electron–phonon couplings with the band edges in our DFT code (190 atoms): 112 s on one H100.", "DD-r²SCAN in our DFT code: both charges' relaxations, the points of both curves, and the searches for lower electronic states (190 atoms): 276 s on one H100.", "DD-r²SCAN relaxation of the perfect supercell, and band edges in the primitive cell, in our DFT code (190 atoms): 14 s on one H200.", "HISS in our DFT code: both charges' relaxations, the points of both curves, and the searches for lower electronic states (190 atoms): 308 s on one H100.", "HISS relaxation of the perfect supercell, and band edges in the primitive cell, in our DFT code (190 atoms): 28 s on one H200.", "r²SCAN in our DFT code: both charges' relaxations, the points of both curves, and the searches for lower electronic states (190 atoms): 954 s on 32 vCPUs (AMD EPYC 9755).", "r²SCAN relaxation of the perfect supercell, and band edges in the primitive cell, in our DFT code (190 atoms): 12 s on 32 vCPUs (AMD EPYC)."]}